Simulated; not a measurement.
{"formula": "GaCrTe3", "space_group": "P2_1/m", "property": "effective masses", "method": {"name": "r²SCAN+rVV10 without spin–orbit coupling or phonons, as the bare bands' conductivity masses, averaged over each edge's carriers at 300 K", "program": "The DFT code and BoltzTraP2 26.3.1", "known_error": "We have no test on magnets, whose masses depend strongly on the functional."}, "notes": ["The layers lie in the ab plane.", "A carrier's mass is the harmonic mean over directions.", "The distance to the next band is the least at one k-point, among the states within 0.1 eV of the edge.", "The moments are held in their order, which a real crystal may have lost at 300 K. Another order, even of nearly the same energy, can halve or double a heavy mass.", "The remaining notes are on the crystal's structure and ground state.", "The ground state's band edges weren't searched for again with spin–orbit coupling, so its gap with that may be too wide. The ground state's two gaps alone don't show whether spin–orbit coupling has inverted the bands.", "r²SCAN+rVV10 can choose the wrong magnetic order, or give one to a crystal that really has none."], "caution": "Some of these results are doubtful; see the notes after them.", "structure": {"cell": {"a": 6.818, "b": 4.031, "c": 10.867, "beta": 97.38}, "sites": [["Ga", "2e", -0.001, 0.25, 0.2451], ["Cr", "2e", 0.5395, 0.25, 0.6655], ["Te", "2e", 0.2697, 0.25, 0.4495], ["Te", "2e", 0.6209, 0.25, 0.2081], ["Te", "2e", 0.8413, 0.25, 0.8612]], "relaxed_in": "r²SCAN+rVV10", "starting_structure": "a calculated one from the Alexandria database"}, "values": {"electron_mass_mₑ": 1.6, "electron_masses_by_direction_mₑ": {"along b": 0.91, "at 7° from the normal to the bc plane": 1.8, "at 7° from c": 6.4}, "electron_mass_within_layers_mₑ": 1.2, "electron_density_of_states_mass_mₑ": 1.9, "effective_density_of_conduction_states_at_300_K_per_cm3": 6.6e+19, "distance_to_the_next_conduction_band_of_its_spin_eV": 0.54, "hole_mass_mₑ": 0.46, "hole_masses_by_direction_mₑ": {"along b": 0.19, "at 4° from the normal to the bc plane": 1.1, "at 4° from c": 4.0}, "hole_mass_within_layers_mₑ": 0.32, "hole_density_of_states_mass_mₑ": 0.8, "effective_density_of_valence_states_at_300_K_per_cm3": 1.8e+19, "distance_to_the_next_valence_band_of_its_spin_eV": 0.15}, "ground_state": {"method": "r²SCAN+rVV10", "program": "dft", "energy_above_hull_meV_per_atom": 57, "magnetic_order": "antiferromagnetic"}, "notes_on_the_results": {"notes": ["Spin–orbit coupling, which is left out, takes much of r²SCAN+rVV10's gap, so the real masses may be far from these, and even several times lighter.", "The gap of these bands, 0.21 eV, is well under HSE06's, 0.50, but HSE06 can overstate the gaps of such compounds, so either may be the nearer.", "The real crystal may be a metal, without these band edges.", "The magnetic cell is twice as large as the crystal's primitive cell. That folds the bands, so the next band can be the same one, brought from another wavevector.", "The remaining notes are on the crystal's structure and ground state.", "The crystal lies 57 meV per atom above another structure of this formula, one built by analogy with a form of GaCrSe₃, in space group Pnma.", "Calculated moments can open a gap as narrow as this crystal's in one that is really a metal, as r²SCAN's do in TaSe₂, though a real gap may also be wider."]}, "run_times": {"this_property": ["r²SCAN+rVV10 single point with band energies, 7 runs (20 atoms, 144 k-points, spin-polarised): from 36 s (bands at 1 k-point) to 4.3 min (bands at 320 k-points) on 16 vCPUs (AMD EPYC), summing to 16 min.", "BoltzTraP2, band interpolation and Boltzmann transport (20 atoms, 10 bands, 733 irreducible k-points): 23 s on 4 vCPUs (AMD EPYC).", "Together these used 4.2 vCPU-hours."]}}